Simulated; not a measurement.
{"formula": "Ga4SnSe7", "space_group": "Pc", "property": "relaxed structure and ground state", "method": {"name": "rVV10", "program": "VASP 6.6.1", "in_general": "The crystal is relaxed with density functional theory in VASP, a plane-wave PAW code, using rVV10, a nonlocal van der Waals functional, with spin. DFT starts from a learned potential's guess (PET-MAD or PET-OMat) where that lies near the starting structure, and from the starting structure too where the guess goes far. A few collinear magnetic orders are tried wherever a moment survives, and the relaxation keeps the starting symmetry unless such an order lowers it. All this is at 0 K, for perfectly ordered crystals, without zero-point energy, spin–orbit coupling or a Hubbard U. VASP gives the energies, forces and stresses, and our own optimiser moves the atoms and the cell, with the stress corrected for the finite cutoff."}, "structure": {"cell": {"a": 7.738, "b": 6.786, "c": 13.277, "beta": 107.12}, "sites": [["Ga", "2a", 0, 0.0637, 0], ["Ga", "2a", 0.2522, 0.4235, 0.5082], ["Ga", "2a", 0.3759, 0.2478, 0.2436], ["Ga", "2a", 0.5044, 0.0743, 0.0022], ["Sn", "2a", 0.8453, 0.3714, 0.1968], ["Se", "2a", 0.0926, 0.0591, 0.1955], ["Se", "2a", 0.2098, 0.2447, 0.9195], ["Se", "2a", 0.3898, 0.411, 0.6964], ["Se", "2a", 0.4937, 0.2702, 0.4407], ["Se", "2a", 0.6126, 0.0493, 0.1973], ["Se", "2a", 0.7291, 0.2737, 0.9529], ["Se", "2a", 0.9521, 0.278, 0.4378]], "relaxed_in": "rVV10", "starting_structure": "a measured one from the Crystallography Open Database", "before_relaxation": {"space_group": "Pc", "cell": {"a": 7.577, "b": 6.666, "c": 13.023, "beta": 106.68}, "sites": [["Ga", "2a", 0, 0.0616, 0], ["Ga", "2a", 0.2491, 0.4235, 0.5075], ["Ga", "2a", 0.3723, 0.2482, 0.2421], ["Ga", "2a", 0.5039, 0.0732, 0.0023], ["Sn", "2a", 0.8464, 0.3718, 0.1912], ["Se", "2a", 0.09, 0.0601, 0.1941], ["Se", "2a", 0.2121, 0.2449, 0.9241], ["Se", "2a", 0.3688, 0.412, 0.6948], ["Se", "2a", 0.4854, 0.2689, 0.439], ["Se", "2a", 0.6092, 0.056, 0.1958], ["Se", "2a", 0.7288, 0.2666, 0.9505], ["Se", "2a", 0.9546, 0.2755, 0.4351]]}}, "values": {"volume_Å3_per_atom": 27.76, "density_g_per_cm3": 4.74, "formation_energy_eV_per_atom": -0.535, "band_gap_eV": 1.42, "least_direct_gap_eV": 1.43, "magnetic_order": "none"}, "measured": ["Measured at an unlisted temperature: a = 7.577 Å, b = 6.666 Å, c = 13.023 Å and β = 106.68° (Luo et al., Chemistry of Materials, 2014; COD 4001921). The relaxed volume is 5.7% larger. In the measured cell, the relaxed fractional coordinates put every atom within 0.14 Å of its measured place."], "notes_on_the_results": {"notes": ["Relaxed Ga₄SnSe₇: space group Pc, 24 atoms in the primitive cell, 27.76 Å³ per atom, 4.74 g/cm³", "Neighbours: Ga1, Ga2, Ga3 and Ga4 have 4 Se at 2.41 to 2.52 Å [GaSe₄ tetrahedron, angles 101 to 123°]. Sn has 4 Se at 2.83 to 3.17 Å [SnSe₄, all to one side, with angles of 80 to 156°]. Se1, Se5, Se6 and Se7 have 2 Ga at 2.44 to 2.49 Å (100 to 103° apart) and 1 Sn at 2.83 to 3.17 Å. Se2 and Se4 have 3 Ga at 2.47 to 2.52 Å. Se3 has 2 Ga at 2.41 Å (101° apart). The shortest Ga–Sn distance is 3.70 Å and Ga–Ga 3.73 Å.", "Formation energy: −0.535 eV per atom, from α-Ga (space group Cmce), grey Sn (space group Fd-3m) and trigonal Se (space group P3_121).", "Magnetism: no moments survive from a start with parallel spins.", "Band gap (rVV10): 1.42 eV, indirect, from the zone-boundary point k = (0.5, 0, 0) to Γ. The least direct gap is 1.43 eV, at Γ. Here k is in the reciprocal axes of the conventional cell."]}, "run_times": {"this_calculation": ["The learned potential PET-MAD, first guess at the structure, which DFT may not use (24 atoms): 11 s on 4 vCPUs (AMD EPYC).", "VASP, rVV10 single point, 2 runs (24 atoms): 1.9 min (12 k-points, spin-polarised, light settings) and 2.8 min (36 k-points) on 32 vCPUs (AMD EPYC).", "The learned potential PET-OMat, finite-difference Hessian to precondition DFT's relaxation (24 atoms): 13 s on 4 vCPUs (AMD EPYC).", "VASP, rVV10 relaxation (24 atoms, 12 k-points, 6 steps): 9.7 min on 32 vCPUs (AMD EPYC).", "VASP, rVV10 single point with band energies (24 atoms, 18 k-points, bands at 111 k-points): 13 min on 32 vCPUs (AMD EPYC).", "Together these used 15 vCPU-hours."]}}